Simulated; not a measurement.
{"property": "adsorption energy", "adsorbate": "Ti(NMe2)4", "adsorbate_name": "tetrakis(dimethylamido)titanium", "adsorbate_formula": "C8H24N4Ti", "surface": "bare CoSi₂(111), ending in a Si–Co–Si trilayer", "series": ["Adsorption of compounds of Ti on bare CoSi₂(111), ending in a Si–Co–Si trilayer, changing the ligands", "Adsorption of the compounds M(NMe2)4 on bare CoSi₂(111), ending in a Si–Co–Si trilayer, changing the central atom M", "Adsorption of Ti(NMe2)4 on bare silicides and aluminides, changing the compound"], "definition": "The energy of the slab with one adsorbate, less those of the relaxed clean slab and the free adsorbate, so that a negative one means binding. It has no zero-point, thermal or spin–orbit term.", "method": "Plane-wave PAW DFT, with a dipole correction and Gaussian smearing of 0.2 eV, extrapolated to none. r²SCAN+rVV10 relaxed the slabs at a cutoff of 570 eV with a shifted 3×3 mesh. rev-vdW-DF2 and vdW-DF2 each relaxed the lowest structure and its references again, with no search of its own (so a looser form may be lower in it) and with the slab scaled to its own lattice, at 510 eV (570 for vdW-DF2). The free adsorbate is in a box, at Γ with 0.01 eV of smearing, relaxed from a conformer that the learned potential OrbMol chose. The DFT code's cutoffs are the middle of a smooth edge, and its single points have its search for lower electronic states. The slab's runs have no spin, and that with the adsorbate was tested for a magnetic state.", "slab": "The slab was cut from the bulk crystal, with 3 Si–Co–Si trilayers. The lowest is held at the bulk's places. Its cell has 54 Si and 27 Co, and one adsorbate on one side, which is 0.91 per nm².", "search": "The learned potential PET-MAD with D3 and another learned potential proposed poses from 240 starts and 48 further moves. DFT took a few steps in 8 trials, and went on to relax 1. The search was for the whole molecule, and didn't look for its reactions, whose products may lie much lower. Starts were put in contact, so a barrier may lie between the gas and a structure here.", "known_errors": "This sort of face wasn't checked against measurements. On others r²SCAN+rVV10 mostly bound small adsorbates too strongly, with mean errors of 23% for atoms, radicals and CO on bare metals, 31% for other molecules there and 41% on bare conducting compounds. Against the RPA on its own structures, on Cu, Ru, Mo and TiN, r²SCAN+rVV10 bound molecules more strongly by 0.42 eV on average (44%, in 38 cases), and atoms and radicals by 0.45 eV (12%, in 17). rev-vdW-DF2 did so by 21% and 13%. In 70 random cases, two searches that were at least as thorough as this one differed by over 0.05 eV in five (by up to 1.2 eV, or about 50%), and in a sixth only one of them found a minimum with the molecule whole. So a lower structure is missed in a few per cent or more. In 25 cases, 1.3 to 2 times the area moved the energy by 0.02 eV on average (1%), and 0.19 at most. On ten metallic faces two more held layers moved CO's and O's energies by 0.06 eV on average (2%), and by 0.13 at most.", "adsorption_energy_eV": {"r²SCAN+rVV10": -3.11, "rev-vdW-DF2": -2.58, "vdW-DF2": -0.76}, "agreement": "The 3 functionals agree on the sign. They span 2.35 eV, or 76% of r²SCAN+rVV10's value.", "log10_of_the_desorption_rate_per_s": {"about": "Only an estimate, which takes the binding energy for the barrier. Its prefactor of 1e16 per second is assumed, and could be off by two or three powers of ten. Each 0.1 eV of error in the energy is about another, and r²SCAN+rVV10 mostly binds too strongly, so the true rate is probably higher, and may lie outside the range. A reaction may come first.", "150 °C": {"r²SCAN+rVV10": -21, "range_over_the_functionals": [-21, 7]}, "300 °C": {"r²SCAN+rVV10": -11, "range_over_the_functionals": [-11, 9]}}, "in_r²SCAN+rVV10": {"geometry": {"about": "A bond here is a distance within 0.4 Å of the sum of two covalent radii, or 0.3 Å with H.", "binding": "3 of its N are each bonded to 1 Si of the surface; its Ti is bonded to 1 Co of the surface.", "bonds_to_the_surface": {"adsorbate N (which had bonds to 2 C and 1 Ti) to surface Si": {"ang": [1.85, 1.85, 1.86], "bond_index_ICOBI": [0.64, 0.64, 0.64]}, "adsorbate Ti (which had bonds to 4 N) to surface Co": {"ang": [3.24], "bond_index_ICOBI": [0.17]}}, "height_of_its_lowest_Ti_over_the_outermost_Si_ang": 1.88, "its_most_changed_bonds_free_and_adsorbed_ang": {"Ti–N": [[1.913, 2.211], [1.913, 2.21], [1.913, 2.208], [1.913, 1.967]], "C–N": [[1.442, 1.482], [1.447, 1.482], [1.442, 1.475], [1.442, 1.474]], "C–H": [[1.094, 1.081], [1.101, 1.088], [1.1, 1.088], [1.1, 1.09]]}, "largest_move_in_the_slab_but_for_H_ang": {"Si": 0.12}, "shortest_distance_to_its_periodic_images_ang": 3.37}, "parts_of_the_energy_eV": {"straining_the_slab": 0.22, "straining_the_adsorbate": 3.56, "between_its_periodic_images_without_the_slab": -0.04, "joining_the_two_in_those_shapes": -6.85}, "rVV10's_term_within_the_whole_eV": -1.2, "bader_charges_e": {"net_on_the_adsorbate's_atoms": -0.91, "at_its_closest_bonds_before_and_after": {"adsorbate N (which had bonds to 2 C and 1 Ti)": [-1.22, -1.47], "surface Si": [0.41, 0.94], "adsorbate Ti (which had bonds to 4 N)": [2.07, 1.85], "surface Co": [-1.02, -1.09]}}, "dipole_of_the_free_adsorbate_debye": 0.01, "work_function_clean_and_covered_eV": [5.33, 3.25], "d_band_centre_of_the_clean_site_from_the_fermi_level_eV": {"Co": -1.28}, "structure": {"about": "In Å, from the slab's nearest atom, with z along the outward normal.", "cell_ang": [[11.259, 0.0, 0.0], [-5.629, 9.75, 0.0], [0.0, 0.0, 32.0]], "adsorbate": ["Ti 0.03 2.21 1.79", "C -0.92 2.75 4.80", "N -0.04 2.25 3.75", "C 1.07 1.62 4.44", "H -1.26 1.92 5.44", "H -0.37 3.45 5.46", "H -1.79 3.26 4.43", "H 1.59 2.33 5.09", "H 1.80 1.20 3.75", "H 0.72 0.80 5.09", "C -1.80 4.68 2.41", "N -1.88 3.31 1.84", "C -3.02 2.55 2.40", "H -2.80 5.05 2.63", "H -1.19 4.71 3.31", "H -1.35 5.35 1.68", "H -2.75 2.01 3.31", "H -3.38 1.83 1.67", "H -3.84 3.23 2.63", "C 1.72 4.65 2.52", "N 1.93 3.35 1.85", "C 3.16 2.77 2.42", "H 0.87 5.17 2.08", "H 2.61 5.28 2.39", "H 1.54 4.48 3.58", "H 3.32 1.75 2.05", "H 4.02 3.38 2.11", "H 3.11 2.77 3.51", "C -1.23 -0.47 2.52", "N 0.00 0.00 1.85", "C 1.12 -0.77 2.42", "H -2.11 0.00 2.07", "H -1.33 -1.55 2.39", "H -1.19 -0.23 3.58", "H 2.07 -0.40 2.05", "H 1.09 -0.73 3.51", "H 1.02 -1.82 2.12"], "nearest_atoms_of_the_slab": ["Si 0.00 0.00 0.00", "Si 1.93 3.34 0.00", "Si -1.88 3.31 -0.02", "Si -3.74 0.03 -0.13", "Si 0.03 6.57 -0.13", "Si 3.78 0.05 -0.10", "Si 5.65 3.31 -0.17", "Si 1.89 -3.21 -0.17", "Co -1.82 1.15 -0.73", "Co 0.02 4.34 -0.73", "Si 3.78 6.54 -0.15", "Co 3.79 4.39 -0.80", "Co 0.02 -2.13 -0.80", "Co 1.85 1.16 -0.68", "Si -3.71 2.20 -1.49", "Si -1.83 5.46 -1.49", "Si 0.03 2.21 -1.50", "Co -5.61 1.14 -0.72", "Co -1.86 7.63 -0.72", "Co -3.73 4.38 -0.80", "Si 3.75 2.20 -1.48", "Si 1.90 -1.01 -1.48", "Si -1.85 -1.02 -1.50", "Si 1.89 5.46 -1.50", "Co -3.72 -2.12 -0.73"]}}, "as_the_other_functionals_relaxed_it": {"rev-vdW-DF2": {"lattice_longer_by_percent": 0.8, "bond_from_its_N_to_Si_ang": 1.87}, "vdW-DF2": {"lattice_longer_by_percent": 3.1, "binding": "3 of its N are each bonded to 1 Si of the surface.", "bond_from_its_N_to_Si_ang": 1.9}}, "orbital_levels_from_the_vacuum_eV": {"about": "An empty level within 1.2 eV of the vacuum is left out.", "r²SCAN+rVV10": {"free_adsorbate": {"highest_filled": -4.76, "lowest_empty": -1.29}}}, "runs_below": "They are those on the slab with its adsorbate, and any that ran out of memory. The references' had like inputs, and are left out with their warnings. The first steps were stopped after six on purpose, which the DFT code can call a failure.", "run_times": ["run in the DFT code that needed more memory: 79 s on 8 vCPUs (AMD EPYC).", "relaxations with a learned potential, and not DFT (118 atoms): 30 s on one shared H100.", "search for poses with the learned potential PET-MAD-S 1.6.0 and D3 (118 atoms): 1,634 s on 16 vCPUs (Intel Xeon).", "r²SCAN+rVV10 first steps from several poses in the DFT code, 2 runs (118 atoms): 1,639 to 3,083 s each on 8 vCPUs (AMD EPYC, Intel Xeon).", "r²SCAN+rVV10 relaxation (118 atoms): 319 s on 8 vCPUs (Intel Xeon).", "r²SCAN+rVV10 single point (118 atoms): 1,782 s on 16 vCPUs (Intel Xeon).", "rev-vdW-DF2 relaxation (118 atoms): 465 s on 8 vCPUs (Intel Xeon).", "rev-vdW-DF2 single point (118 atoms): 261 s on 8 vCPUs (Intel Xeon).", "vdW-DF2 relaxation (118 atoms): 687 s on 8 vCPUs (AMD EPYC).", "vdW-DF2 single point (118 atoms): 253 s on 8 vCPUs (Intel Xeon)."]}